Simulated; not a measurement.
{"film": "amorphous In–Ga–Zn oxide (In:Ga:Zn = 4:1:1)", "defect": "one H in an oxygen vacancy", "method": "Plane-wave PAW DFT in VASP 6.6.1, with the potentials In_d, Ga_d_GW, Zn, O and H, at 450 eV, in a periodic amorphous cell of about 72 metal atoms, made self-consistent at the one k-point (¼, ¼, ¼). Each run begins with a rough one in PBEsol, which in a charged cell gives a BRMIX warning, as it starts from neutral atoms. Every run is a single point at a structure that r²SCAN relaxed in our DFT code, in a cell that a learned potential had quenched. A defect's structure is a minimum from a search about one site. It needn't be the lowest there, nor its charge the stable one. The cell has one defect for about 100 O, and a uniform background cancels any charge. Its O are matched to the perfect film's by the least movement, which also names any vacant site, and a distance from the defect is from the nearest of that site and its H. r²SCAN and LAK are meta-GGAs, and HSE06 is a screened hybrid. A quadrupole coupling, as NMR sees it, is C_Q = eQV_zz/h, where V_zz is the largest principal value in size of the electric field gradient at the nucleus, with the atoms at rest and no spin. η is that tensor's asymmetry, from 0 to 1, and near 1 the sign of C_Q means little. Q is 2.85783 for ²H, −25.58 for ¹⁷O, 772 for ¹¹⁵In, 107 for ⁷¹Ga and 122 for ⁶⁷Zn, in mb (Pyykkö, Mol. Phys. 116, 1328, 2018), the last good to 8%. The cores are frozen, so their polarisation is left out. The atoms described are any H, any hydroxyl's O, the nearest metal to any H on metal and, where electrons are trapped, the nearby metal or pair of metals whose spheres gain most s electrons in r²SCAN. Beside an H, those must also match the metals that hold the electrons in our DFT code. If that leaves no O or no metal, the most changed one is added, which is that within 4 Å whose 1s level the defect moves most, up or down. In, Ga and Zn count as bonded to O within 2.65, 2.35 and 2.5 Å, and to H within 2.45, 2.2 and 2.25, and H to O within 1.3.", "film's_making": "The film is modelled by 7 cubic, periodic and stoichiometric cells of 174 atoms, with no surface and no hydrogen of their own. A learned potential cooled each from a melt, at 10 K/ps from 1,900 to 700 K, at no pressure. 1 more of this film's cells was dropped for beginning to crystallise. r²SCAN relaxed the cells to zero pressure, though a cube keeps a shear stress of about 1 GPa, and aged them: it put a vacancy (neutral, and +2) or a proton at each O, or a hydride beside each metal atom, relaxed, undid that and relaxed again, and kept any form that was over 0.04 eV lower with no O–O or metal–metal bond. A wider search can still find lower ones. A sputtered or ALD film isn't made so, and its structure may differ.", "known_errors": "Against PySCF's r²SCAN with all electrons in 11 small molecules, the gradients at In, Ga and Zn were on average 10 to 12% too small with the usual potentials, and 2 to 4% with semicore ones, which free the next s and p shells. With either they were about 4% too small at O, and 3% too large at H. In four cells of amorphous InGaZnO₄, semicore potentials raised In's by 10%, Ga's by 9% and Zn's by 4%. No value here is corrected for that. In five defects' cells with the usual potentials, a cutoff of 600 eV or four k-points moved an element's in r²SCAN by under 1% on average. No larger cell was tried, and no second code has repeated a film.", "lab_check": "Against seven measured couplings of Zn, Ga and O in crystalline oxides and hydroxides, r²SCAN's median miss was 20%, which misses our bar of 15%, LAK's 20% and HSE06's 18%. r²SCAN's were 20 to 26% too small at three Ga, 43% at the one Zn, and up to 17% too large at three O. With semicore potentials, which we tried afterwards, its median miss was 18%. We found none at In or H, or in a film.", "series": "Quadrupole couplings: single H atoms in oxygen vacancies in amorphous In–Ga–Zn oxide (In:Ga:Zn = 4:1:1)", "cell": {"name": "cell 3, site 165", "atoms_with_no_defect": "In48 Ga12 Zn12 O102", "side_Å": 13.18, "film's_density_g/cm³": 6.37}, "charge": "+1", "hydrogen_is": "H on metal", "metals_about_the_vacant_site_in_the_perfect_film": "In3Ga", "atoms_within_4_Å_of_the_defect_or_described_below,_by_their_numbers_in_this_cell,_xyz_in_Å": "the vacant site: -0.41 -0.18 -0.38; H 173: 0.00 0.00 0.00; In 15: 1.28 -1.30 0.69; In 38: -0.76 1.00 1.50; O 137: 0.95 0.01 2.41; O 88: -2.53 -0.18 1.22; O 144: -0.40 -2.64 0.78; O 82: 1.41 1.75 -1.62; Zn 65: -3.02 0.81 -0.62; In 21: -2.40 -2.07 0.31; O 107: -1.86 2.26 0.14; O 140: 0.78 2.59 1.15; O 154: 2.95 0.13 0.45; O 130: 1.76 -2.13 -1.22; Ga 57: 2.28 1.47 1.62; In 44: -0.18 3.11 -0.87; O 100: 0.20 -0.44 -3.58; Ga 53: 0.52 1.32 -3.17; O 156: -3.53 -0.97 -1.28; O 131: -0.99 2.23 -2.68; O 143: -1.87 -3.09 -1.51; In 12: 0.12 -3.52 -1.23; In 43: 3.31 1.01 -1.52", "nuclei": [{"nucleus": "²H of atom 173", "is": "an H on metal", "neighbours_(and_how_many_O_each_metal_has)": "In at 1.95 Å (5 O), In at 1.96 Å (5 O); nearest O at 2.60 and 2.77 Å", "C_Q_MHz": {"r²SCAN": 0.033, "LAK": 0.034, "HSE06": 0.034}, "η": {"r²SCAN": 0.8, "LAK": 0.78, "HSE06": 0.79}}, {"nucleus": "¹⁷O of atom 88", "is": "the most changed O within 4 Å", "neighbours_(and_how_many_O_each_metal_has)": "In at 2.10 Å (5 O), Zn at 2.15 Å (4 O), In at 2.15 Å (5 O), In at 2.19 Å (6 O)", "from_the_defect_Å": 2.65, "in_the_perfect_film": "In at 2.06 Å (6 O), In at 2.08 Å (6 O), In at 2.11 Å (6 O)", "moved_from_there_Å": 0.31, "in_the_perfect_film_in_r²SCAN": {"C_Q_MHz": 4.45, "η": 0.74}, "C_Q_MHz": {"r²SCAN": -2.59, "LAK": -2.38, "HSE06": -2.79}, "η": {"r²SCAN": 0.48, "LAK": 0.44, "HSE06": 0.51}}, {"nucleus": "¹¹⁵In of atom 15", "is": "the nearest metal to an H on metal", "neighbours": "O at 2.12, 2.14, 2.15, 2.19 and 2.21 Å; H at 1.95 Å; nearest metal Ga at 3.09 Å", "from_the_defect_Å": 1.95, "in_the_perfect_film": "O at 2.13, 2.14, 2.15, 2.18, 2.20 and 2.24 Å; nearest metal Ga at 3.10 Å", "moved_from_there_Å": 0.08, "in_the_perfect_film_in_r²SCAN": {"C_Q_MHz": -66, "η": 0.97}, "C_Q_MHz": {"r²SCAN": 66, "LAK": 66, "HSE06": 70}, "η": {"r²SCAN": 0.55, "LAK": 0.59, "HSE06": 0.58}}], "other_atoms_within_4_Å": {"columns": "the atom (and its neighbours), its distance from the defect in Å, C_Q in MHz in the perfect film in r²SCAN, the same here in r²SCAN, LAK and HSE06, and η here in r²SCAN", "rows": ["In 38 (5 O and 1 H, was 6 O) 1.96 92 108 108 114 0.16", "O 137 (In2Ga2) 2.59 -3.39 -2.48 -2.37 -2.59 0.43", "O 144 (In4) 2.72 1.72 2.17 1.99 2.30 0.60", "O 82 (In2Ga) 2.77 5.62 5.00 4.66 5.22 0.23", "Zn 65 (4 O) 2.80 23.4 40.6 41.4 40.9 0.16", "In 21 (5 O, was 6 O) 2.83 245 137 135 145 0.56", "O 107 (In2Zn2) 2.89 -1.33 1.35 1.32 -1.37 0.89", "O 140 (In2Ga2) 2.94 3.83 3.88 3.68 4.04 0.28", "O 154 (In3Ga) 2.99 -1.92 -2.12 -2.08 -2.19 0.50", "O 130 (In3Zn) 3.02 2.78 2.98 2.69 3.22 0.25", "Ga 57 (5 O) 3.16 -6.3 6.4 6.3 6.6 0.92", "In 44 (6 O) 3.24 -214 -179 -177 -187 0.81", "O 100 (In2Ga) 3.27 -3.54 2.85 2.64 2.96 0.97", "Ga 53 (4 O) 3.31 -16.0 18.0 18.0 18.7 0.92", "O 156 (In3Zn) 3.34 2.11 1.83 1.84 -1.89 0.99", "O 131 (In2Ga, was In2GaZn) 3.39 -2.93 4.12 3.74 4.36 0.16", "O 143 (In3) 3.45 3.44 3.46 3.07 3.72 0.53", "In 12 (5 O) 3.48 224 212 210 221 0.81", "In 43 (5 O) 3.78 -157 -156 -155 -165 0.41"]}, "run_times": ["r²SCAN ground state, with core levels and field gradients, in VASP, 2 runs (174 atoms): 561 to 629 s each on 16 vCPUs (AMD EPYC).", "LAK ground state, with core levels and field gradients, in VASP (174 atoms): 889 s on 16 vCPUs (AMD EPYC).", "HSE06 ground state, with core levels and field gradients, in VASP (174 atoms): 4,381 s on 16 vCPUs (AMD EPYC)."]}